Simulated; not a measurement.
{"formula": "AmOCl", "space_group": "P4/nmm", "property": "Bader charges", "method": {"name": "r²SCAN, with Bader's analysis of the density", "program": "our DFT code", "known_error": "In our tests on over 100 crystals, our DFT code's and VASP's mean charges of an element differed by 0.01 e in the median, and by about 0.3 e at most, in perchlorates, where our DFT code's match a calculation with all the electrons."}, "notes": ["A Bader charge is not an oxidation state: in a salt it's usually smaller, and in an alloy it also counts how the atoms share the space.", "Our own script averages the atoms' charges, and gives any maximum of the density on a bond between two like atoms of a non-metal or metalloid to those atoms.", "Electrons between the atoms, as in an electride, count as an atom's unless the density has a maximum there.", "The values leave out spin–orbit coupling.", "The remaining notes are on the crystal's structure and ground state.", "Nearly all the compounds of Am from which the hull is built are copies of like elements' compounds, so a missing competing phase is likelier than usual.", "A partly filled 5f shell has several states in r²SCAN, and a calculation can end in one that is up to 0.1 eV per atom above the lowest, with another gap and another ranking of the magnetic orders. In our tests against measurement, r²SCAN bound trivalent americium too weakly, by about 0.8 eV for each Am atom, and tetravalent by 0.4. So it can make americium divalent where it really isn't.", "The ground state's moments on americium are the spins alone, without the orbital moments that spin–orbit coupling brings. In trivalent americium, the usual kind, the orbital moment cancels the spin, so americium may really have no moment.", "r²SCAN can give a metal moments that are too large, or that the real one lacks, and can choose the wrong order."], "caution": "The crystal's structure or ground state is in some doubt; see the notes after the results.", "structure": {"origin_choice": 2, "cell": {"a": 3.973, "c": 6.937}, "sites": [["Am", "2c", 0.25, 0.25, 0.1755], ["O", "2a", 0.75, 0.25, 0], ["Cl", "2c", 0.25, 0.25, 0.6311]], "relaxed_in": "r²SCAN", "starting_structure": "a measured one from the Crystallography Open Database"}, "values": {"mean_charges_e": {"Am": 2.06, "O": -1.29, "Cl": -0.77}, "mean_basin_volumes_Å3": {"Am": 18.1, "O": 11.7, "Cl": 25.0}}, "ground_state": {"method": "r²SCAN", "program": "our DFT code", "energy_above_hull_meV_per_atom": 0, "magnetic_order": "ferromagnetic", "kind_of_order_is_decided_in_this_method": false}, "notes_on_the_results": {"notes": ["The remaining notes are on the crystal's structure and ground state.", "The magnetic order is undecided, since the lowest states are too close to rank with confidence.", "r²SCAN puts the filled 5f levels of americium too high and the empty ones too low, which can close a gap, and then makes its magnetic order unreliable. Such salts are usually insulators, so the real crystal may well have a gap.", "Spin–orbit coupling takes the ground state's density of states at the Fermi level from 0.33 to 1.28 per eV per atom. So large a change may come from a sharp peak, and is then unreliable."]}, "run_times": {"this_property": ["Our DFT code, r²SCAN single point with Bader charges (6 atoms, 784 k-points, spin-polarised): 61 s on 4 vCPUs (AMD EPYC)."]}}